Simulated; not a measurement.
{"material": "amorphous Al₀.₈Sn₀.₂O₁.₃₇N₀.₁₅ on GaN", "family": "amorphous insulators on GaN and silicon carbide", "design": {"channel": "GaN", "host": "Al", "guest": "Sn", "share": 0.2, "nitrogen": 0.1}, "what": "one cell of amorphous Al₀.₈Sn₀.₂O₁.₃₇N₀.₁₅", "formula": "Al40Sn10N8O68", "method": "Quenched from the melt with the learned potential PET-MAD, which also gave the vibrations, and relaxed with its cell in r²SCAN (our DFT code). The gap with vibrations is from one snapshot, so its difference from the gap at rest is noisy. A gap is at Γ. It passes over one filled level for every 20 anions, and up to as many empty ones that are spread over fewer than ten atoms. The optical permittivity is from r²SCAN in VASP.", "check_against_measurements": {"summary": "Barriers for holes were compared with 18 photoemission values from three groups, mostly of simple oxides on GaN. A change of insulator within one group's values was 0.63 eV off, against 1.03 eV for predicting no change, but among the metal oxides alone it was hardly better than predicting no change. Barriers for electrons failed the same check (1.6 eV off, no better than no change), and oxynitrides, the interface's own dipole and the other properties are unchecked.", "properties": {"barrier for holes": {"bar": "missed, with an error in a change of 0.63 eV, where 0.5 was allowed and predicting no change gives 1.03", "least_change_taken_as_resolved": "0.65 eV"}}, "failed": {"barrier for electrons": "an error in a change of 1.63 eV, against a bar of 0.50 and 1.60 for predicting no change"}}, "known_limit": "Against 12 measured cases on GaN and SiC, ten of this method's conduction edges were within about 0.8 eV, as often high as low. MgO's was about 3 eV too low, and that of an oxide of Al and Ti 1.5 eV too high. So a change in the barrier for electrons between insulators was no better than predicting none.", "caveats": ["By our own rule, a cell is partly crystallised if its cations' strongest Bragg peak is over half a perfect crystal's. Glassy ones have 0.15 to 0.4 of it, and some lie between.", "The hybrid's gaps of these glasses can miss those of real films by about 2 eV either way. Silica's is 9.9 eV against a measured 8.9 (Afanas'ev and Stesmans, 2000), and MgO's barriers on GaN are 2.3 eV for holes and 0.1 for electrons, against a measured 1.2 and 2.8 (Supardan and colleagues, 2019)."], "quench_ps": 13.8, "partly_crystallised": false, "gap_ev": {"r2scan": 3.228, "hse06": 4.1, "dielectric_dependent_pbe0": 5.621, "dielectric_dependent_pbe0_with_vibrations": 5.479}, "cations": {"Al": {"anions_around": 4.225, "median_bond_angstrom": 1.794}, "Sn": {"anions_around": 4.4, "median_bond_angstrom": 2.089}}, "largest_force_left_ev_angstrom": 0.061, "structure_from_learned_potential": {"lattice_angstrom": [[11.855, 0.0, 0.0], [0.0, 11.855, 0.0], [0.0, 0.0, 11.855]], "sites_fractional": [["O", 0.3597, 0.681, 0.6924], ["O", 0.447, 0.0451, 0.7913], ["Sn", 0.3334, 0.4184, 0.906], ["O", 0.6845, 0.9858, 0.7562], ["Al", 0.1796, 0.181, 0.5691], ["Sn", 0.1435, 0.1294, 0.1274], ["O", 0.2405, 0.4676, 0.0512], ["Al", 0.2417, 0.4655, 0.562], ["Al", 0.8681, 0.9529, 0.166], ["O", 0.5281, 0.0609, 0.5731], ["O", 0.6174, 0.1287, 0.8947], ["O", 0.1744, 0.5353, 0.6798], ["Al", 0.8155, 0.3559, 0.3435], ["Al", 0.5836, 0.4, 0.4567], ["O", 0.3939, 0.6816, 0.9859], ["Al", 0.1596, 0.9768, 0.6978], ["O", 0.045, 0.5106, 0.1266], ["Sn", 0.9224, 0.0766, 0.6454], ["N", 0.8472, 0.7087, 0.7422], ["Al", 0.8065, 0.9071, 0.446], ["O", 0.0661, 0.5142, 0.9028], ["O", 0.3407, 0.1713, 0.3497], ["O", 0.7546, 0.1998, 0.6889], ["Al", 0.0743, 0.7994, 0.9127], ["O", 0.1034, 0.9258, 0.8254], ["O", 0.84, 0.6157, 0.0182], ["Al", 0.0652, 0.8454, 0.4966], ["O", 0.7881, 0.8263, 0.1186], ["O", 0.412, 0.7541, 0.4547], ["O", 0.6693, 0.3849, 0.3355], ["O", 0.2102, 0.6817, 0.1388], ["Al", 0.5161, 0.8531, 0.3853], ["Al", 0.0011, 0.3389, 0.5577], ["O", 0.1805, 0.7237, 0.8382], ["O", 0.6918, 0.3874, 0.831], ["O", 0.4569, 0.3763, 0.2507], ["Al", 0.2149, 0.6793, 0.7001], ["Al", 0.1447, 0.5881, 0.0366], ["O", 0.8065, 0.9649, 0.3077], ["O", 0.3703, 0.8446, 0.1281], ["N", 0.8993, 0.0898, 0.8135], ["O", 0.7285, 0.0427, 0.1247], ["Al", 0.256, 0.9951, 0.3718], ["O", 0.4089, 0.9669, 0.3936], ["Al", 0.747, 0.1134, 0.8092], ["O", 0.5627, 0.6434, 0.599], ["O", 0.1604, 0.8731, 0.023], ["O", 0.1598, 0.3378, 0.5391], ["Al", 0.5159, 0.6442, 0.4607], ["O", 0.5276, 0.879, 0.6852], ["Al", 0.6722, 0.0136, 0.2587], ["O", 0.0134, 0.189, 0.5657], ["Al", 0.4215, 0.1883, 0.0542], ["O", 0.6711, 0.4313, 0.081], ["Al", 0.1491, 0.4091, 0.1624], ["Al", 0.2633, 0.7225, 0.4559], ["O", 0.8848, 0.39, 0.9988], ["O", 0.0344, 0.6873, 0.0068], ["O", 0.4077, 0.6172, 0.2413], ["O", 0.8143, 0.2793, 0.2228], ["O", 0.1465, 0.1215, 0.9545], ["N", 0.575, 0.8921, 0.2352], ["O", 0.612, 0.1297, 0.3202], ["Al", 0.4947, 0.9184, 0.1022], ["Al", 0.4924, 0.7382, 0.6895], ["N", 0.1842, 0.8378, 0.3727], ["O", 0.6467, 0.9002, 0.4688], ["Al", 0.5973, 0.3564, 0.1974], ["Sn", 0.3068, 0.8446, 0.9194], ["O", 0.7504, 0.6037, 0.2331], ["N", 0.9656, 0.0672, 0.0943], ["O", 0.3399, 0.1682, 0.6059], ["Sn", 0.1491, 0.8368, 0.1951], ["Sn", 0.9136, 0.2422, 0.0981], ["O", 0.9349, 0.856, 0.942], ["Al", 0.4288, 0.2854, 0.6087], ["Al", 0.6458, 0.1359, 0.0453], ["Al", 0.3375, 0.2869, 0.2622], ["N", 0.3701, 0.2313, 0.912], ["O", 0.2697, 0.5665, 0.4463], ["O", 0.1616, 0.7454, 0.5718], ["O", 0.2003, 0.0058, 0.2259], ["Sn", 0.671, 0.7485, 0.2189], ["O", 0.2904, 0.9317, 0.6565], ["O", 0.1853, 0.0676, 0.4753], ["Al", 0.5569, 0.9455, 0.8237], ["Al", 0.0904, 0.4454, 0.7737], ["O", 0.9815, 0.8414, 0.1742], ["Al", 0.3989, 0.027, 0.6496], ["Al", 0.2195, 0.1977, 0.8478], ["O", 0.7959, 0.004, 0.5612], ["O", 0.4934, 0.0597, 0.0666], ["O", 0.6128, 0.6686, 0.0682], ["Sn", 0.998, 0.0187, 0.927], ["O", 0.6009, 0.7197, 0.37], ["N", 0.0714, 0.2777, 0.1582], ["O", 0.7685, 0.2174, 0.9976], ["O", 0.9092, 0.3718, 0.4476], ["O", 0.0417, 0.9507, 0.6086], ["O", 0.2493, 0.4075, 0.2785], ["O", 0.3032, 0.2155, 0.136], ["O", 0.9261, 0.8263, 0.4567], ["Al", 0.4905, 0.1806, 0.83], ["Al", 0.7427, 0.361, 0.9627], ["Al", 0.3673, 0.5045, 0.3228], ["O", 0.5565, 0.2497, 0.0975], ["Al", 0.6452, 0.9678, 0.607], ["O", 0.6508, 0.4145, 0.5871], ["O", 0.5293, 0.2679, 0.7183], ["O", 0.5036, 0.2784, 0.4807], ["O", 0.1913, 0.3416, 0.8228], ["N", 0.786, 0.7545, 0.691], ["O", 0.1683, 0.1272, 0.7224], ["O", 0.5477, 0.8704, 0.9579], ["Al", 0.3587, 0.6943, 0.1313], ["Al", 0.5349, 0.7162, 0.9519], ["O", 0.5609, 0.6855, 0.8133], ["O", 0.4858, 0.5062, 0.4245], ["Al", 0.9551, 0.5199, 0.0027], ["Al", 0.908, 0.7566, 0.0572], ["Al", 0.7225, 0.5688, 0.0948], ["Al", 0.6766, 0.3219, 0.6993], ["Sn", 0.522, 0.5143, 0.7246], ["Sn", 0.483, 0.1214, 0.4192], ["O", 0.3699, 0.4172, 0.6172], ["O", 0.9837, 0.3987, 0.6884]]}, "structure_after_r2scan": {"lattice_angstrom": [[11.732, 0.004, -0.107], [0.004, 12.138, 0.104], [-0.107, 0.104, 11.635]], "sites_fractional": [["O", 0.3545, 0.6869, 0.6899], ["O", 0.4495, 0.0438, 0.7899], ["Sn", 0.3322, 0.4149, 0.9058], ["O", 0.685, 0.9857, 0.7597], ["Al", 0.1799, 0.1831, 0.5646], ["Sn", 0.1463, 0.131, 0.1321], ["O", 0.2391, 0.4709, 0.0515], ["Al", 0.2406, 0.4644, 0.5637], ["Al", 0.8689, 0.9515, 0.1657], ["O", 0.5285, 0.0595, 0.5725], ["O", 0.6212, 0.1311, 0.8952], ["O", 0.1736, 0.5311, 0.6833], ["Al", 0.8151, 0.35, 0.343], ["Al", 0.5851, 0.4007, 0.4534], ["O", 0.3871, 0.6897, 0.9855], ["Al", 0.1591, 0.9791, 0.6928], ["O", 0.0438, 0.5127, 0.1292], ["Sn", 0.9222, 0.0785, 0.6444], ["N", 0.8934, 0.7147, 0.7342], ["Al", 0.8043, 0.9039, 0.4498], ["O", 0.061, 0.5171, 0.9021], ["O", 0.3444, 0.1841, 0.3521], ["O", 0.7574, 0.1962, 0.6849], ["Al", 0.0674, 0.7975, 0.9086], ["O", 0.1017, 0.923, 0.8199], ["O", 0.8343, 0.6169, 0.0162], ["Al", 0.0602, 0.8407, 0.498], ["O", 0.7859, 0.827, 0.1178], ["O", 0.4102, 0.7548, 0.4541], ["O", 0.6693, 0.3832, 0.3298], ["O", 0.2059, 0.6846, 0.1403], ["Al", 0.5147, 0.8539, 0.386], ["Al", 0.0004, 0.3373, 0.5594], ["O", 0.1766, 0.7222, 0.8403], ["O", 0.699, 0.3858, 0.8263], ["O", 0.4553, 0.3846, 0.2436], ["Al", 0.2104, 0.6731, 0.703], ["Al", 0.1428, 0.5904, 0.0366], ["O", 0.8083, 0.9615, 0.3093], ["O", 0.3642, 0.8459, 0.1337], ["N", 0.9029, 0.0888, 0.816], ["O", 0.7306, 0.0406, 0.1225], ["Al", 0.2522, 0.9862, 0.3777], ["O", 0.4079, 0.9693, 0.3928], ["Al", 0.7486, 0.1106, 0.809], ["O", 0.5618, 0.6437, 0.5995], ["O", 0.1551, 0.8736, 0.0192], ["O", 0.1588, 0.338, 0.5405], ["Al", 0.5131, 0.6436, 0.4577], ["O", 0.5307, 0.8743, 0.6861], ["Al", 0.6727, 0.01, 0.258], ["O", 0.0119, 0.1901, 0.5633], ["Al", 0.4211, 0.187, 0.0537], ["O", 0.6685, 0.4348, 0.0787], ["Al", 0.1467, 0.4105, 0.1613], ["Al", 0.261, 0.7213, 0.4611], ["O", 0.8851, 0.3931, 0.0055], ["O", 0.0288, 0.6874, 0.0057], ["O", 0.4056, 0.6207, 0.2443], ["O", 0.8193, 0.2674, 0.229], ["O", 0.1521, 0.1158, 0.9569], ["N", 0.575, 0.8915, 0.2352], ["O", 0.615, 0.124, 0.319], ["Al", 0.4887, 0.9203, 0.103], ["Al", 0.4911, 0.7366, 0.6891], ["N", 0.1812, 0.8378, 0.3765], ["O", 0.6457, 0.8974, 0.4716], ["Al", 0.5934, 0.3597, 0.1918], ["Sn", 0.2999, 0.8449, 0.9116], ["O", 0.7529, 0.6072, 0.2356], ["N", 0.9688, 0.0667, 0.0986], ["O", 0.3412, 0.1721, 0.6053], ["Sn", 0.1512, 0.8388, 0.194], ["Sn", 0.9155, 0.2398, 0.0991], ["O", 0.9307, 0.8574, 0.9402], ["Al", 0.4311, 0.287, 0.6057], ["Al", 0.648, 0.1385, 0.0477], ["Al", 0.3389, 0.2942, 0.2601], ["N", 0.3707, 0.2284, 0.908], ["O", 0.2681, 0.5684, 0.449], ["O", 0.1542, 0.7407, 0.5744], ["O", 0.2033, 0.0048, 0.2264], ["Sn", 0.6716, 0.7493, 0.2206], ["O", 0.2899, 0.937, 0.6481], ["O", 0.1866, 0.0739, 0.4695], ["Al", 0.5561, 0.9418, 0.8234], ["Al", 0.086, 0.443, 0.7772], ["O", 0.9814, 0.8413, 0.1746], ["Al", 0.3964, 0.0332, 0.6465], ["Al", 0.2191, 0.1968, 0.8478], ["O", 0.7955, 0.0016, 0.5625], ["O", 0.4915, 0.0602, 0.0686], ["O", 0.607, 0.6688, 0.0727], ["Sn", 0.0041, 0.014, 0.9311], ["O", 0.6003, 0.7214, 0.3717], ["N", 0.0751, 0.2778, 0.1545], ["O", 0.769, 0.2225, 0.0017], ["O", 0.9092, 0.3744, 0.4472], ["O", 0.0403, 0.9537, 0.6006], ["O", 0.248, 0.4095, 0.2809], ["O", 0.3039, 0.2198, 0.135], ["O", 0.9196, 0.8182, 0.4619], ["Al", 0.4914, 0.1773, 0.8276], ["Al", 0.7441, 0.3632, 0.964], ["Al", 0.3646, 0.5069, 0.3221], ["O", 0.5569, 0.2491, 0.0982], ["Al", 0.6441, 0.9651, 0.6087], ["O", 0.6549, 0.4149, 0.586], ["O", 0.5339, 0.2651, 0.7167], ["O", 0.5106, 0.278, 0.4793], ["O", 0.1844, 0.3382, 0.8294], ["N", 0.8162, 0.7461, 0.691], ["O", 0.1688, 0.1256, 0.7209], ["O", 0.5438, 0.8699, 0.9603], ["Al", 0.3549, 0.6989, 0.133], ["Al", 0.5301, 0.7193, 0.9537], ["O", 0.5616, 0.6852, 0.8166], ["O", 0.4869, 0.5067, 0.4238], ["Al", 0.9507, 0.5229, 0.0038], ["Al", 0.9039, 0.7569, 0.0568], ["Al", 0.7183, 0.5706, 0.097], ["Al", 0.6814, 0.3175, 0.6962], ["Sn", 0.5403, 0.5148, 0.7257], ["Sn", 0.4843, 0.1229, 0.4166], ["O", 0.3704, 0.4141, 0.6161], ["O", 0.9794, 0.3942, 0.6908]]}, "run_times": ["r²SCAN and HSE06 on the channel's crystal in our DFT code (4 atoms): 11 s on 16 vCPUs (Intel Xeon).", "melt, quench and vibrations of the glass with PET-MAD, 6 runs (126 atoms): 1,376 to 3,179 s each on 4 vCPUs (AMD EPYC, Intel Xeon).", "r²SCAN relaxation of the glass in our DFT code, 6 runs (126 atoms): 186 to 390 s each on 16 vCPUs (Intel Xeon).", "levels of the glass in our DFT code, once with HSE06 and twice with dielectric-dependent PBE0, 6 runs (126 atoms): 310 to 476 s each on 16 vCPUs (Intel Xeon).", "melt and quench of the insulator on the channel with PET-MAD, 10 runs (303 atoms): 723 to 2,277 s each on 16 vCPUs (AMD EPYC, Intel Xeon).", "r²SCAN relaxation of the stack in our DFT code, 10 runs (393 atoms): 369 to 1,063 s each on 16 vCPUs (Intel Xeon)."]}